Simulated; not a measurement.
{"formula": "TlAuI2Cl2", "space_group": "C2/c", "property": "relaxed structure and formation energy", "method": {"name": "r²SCAN+rVV10", "program": "our DFT code"}, "notes": ["A learned potential took the relaxation's first steps, and DFT finished it. No distortion of lower symmetry was looked for, except any that an order of spins or orbitals brings, so the crystal may be unstable against one.", "The values with spin–orbit coupling rest on a further run, with no atom moved. All the others leave it out. In our tests on six compounds, our DFT code and VASP differed by 0.01 eV per atom on average in the coupling's effect on the formation energy.", "The hull is built from a list of measured and predicted phases of these elements, in the same method. Most of those were relaxed by a learned potential and then loosely by DFT, which in a few left the potential's cell as it was.", "In our tests the cohesive energies of 22 transition metals missed by 0.4 eV per atom on average, and a compound carries its elements' errors in proportion.", "Without spin–orbit coupling, which lowers free atoms of Tl, Pb, Bi and Po, the cohesive energy is too high.", "The formation energy is relative to hcp Tl, fcc Au, solid I₂ and Cl₂ molecules.", "Our list of phases has no other structure of this formula, so none was compared."], "caution": "Some of these results are doubtful; see the notes after them.", "values": {"formation_energy_eV_per_atom": -0.542, "energy_above_hull_meV_per_atom": 21, "cohesive_energy_eV_per_atom": 2.49, "band_gap_eV": 1.08, "gap_is_direct": false, "least_direct_gap_eV": 1.19, "density_g_per_cm3": 6.22, "volume_Å3_per_atom": 32.3, "magnetic_order": "none", "formation_energy_with_spin_orbit_eV_per_atom": -0.516, "band_gap_with_spin_orbit_eV": 1.02, "least_direct_gap_with_spin_orbit_eV": 1.06, "dimensions_of_bonding": 3, "is_polar": false, "nearest_neighbours_Å": {"Au–Cl": 2.31, "Au–I": 2.66, "Tl–Cl": 3.3}, "neighbours": {"Tl": "4 Cl (2 at 3.30 and 2 at 3.38 Å) and 4 I (2 at 3.59 and 2 at 3.63 Å)", "Au": "2 Cl at 2.31 Å (180° apart) and 4 I (2 at 2.66 and 2 at 3.52 Å) [AuCl₂I₂ square]", "I": "2 Au at 2.66 and 3.52 Å and 2 Tl at 3.59 and 3.63 Å", "Cl": "1 Au at 2.31 Å and 2 Tl at 3.30 and 3.38 Å"}, "lowest_mixture_of_other_formulas": [{"formula": "AuI3", "space_group": "P2_1/c", "share_of_atoms": 0.444, "formation_energy_eV_per_atom": -0.049, "structure_is_by_analogy": true}, {"formula": "Tl2Cl3", "space_group": "Pnma", "share_of_atoms": 0.333, "formation_energy_eV_per_atom": -1.147, "structure_is_from": "the Materials Project"}, {"formula": "TlAuCl4", "space_group": "C2/c", "share_of_atoms": 0.2, "formation_energy_eV_per_atom": -0.794, "structure_is_from": "the Materials Project"}, {"formula": "Au", "share_of_atoms": 0.022}], "energy_above_that_mixture_meV_per_atom": 21}, "structure": {"cell": {"a": 12.378, "b": 6.567, "c": 9.858, "beta": 104.68}, "sites": [["Tl", "4e", 0, 0.152, 0.25], ["Au", "4c", 0.25, 0.25, 0], ["I", "8f", 0.2409, 0.0717, 0.6609], ["Cl", "8f", 0.0569, 0.2662, 0.9413]], "relaxed_in": "r²SCAN+rVV10", "before_relaxation": {"source": "a calculated one, made by putting other elements into a structure from the Materials Project or the Crystallography Open Database and relaxing it with the learned potential PET-OMat", "space_group": "C2/c", "cell": {"a": 13.054, "b": 6.331, "c": 10.873, "beta": 101.22}, "sites": [["Tl", "4e", 0, 0.1416, 0.25], ["Au", "4c", 0.25, 0.25, 0], ["I", "8f", 0.2426, 0.0715, 0.6596], ["Cl", "8f", 0.0688, 0.2502, 0.9486]]}}, "notes_on_the_results": {"notes": ["Through its 4 I and 4 Cl, Tl shares faces with 2 Au, edges with 2 Tl and 2 Au, and corners with 4 Tl and 2 Au. Through its 4 I and 2 Cl, Au shares faces with 2 Tl, edges with 2 Tl, and corners with 2 Tl and 4 Au (Au–I–Au 147°).", "No moments survive from a start with parallel spins.", "The band gap is indirect, from a point near k = (0.66, 0.34, −0.62) to the zone-boundary point k = (0.5, 0.5, 0). The least direct gap lies at a point near k = (0.61, 0.36, −0.31). Here k is in the reciprocal axes of the conventional cell.", "In our tests on compounds of Rh, Ir, Pd, Pt or Au with oxygen or a halogen, so narrow a gap in r²SCAN+rVV10 was typically 45 to 65% narrower than HSE06's, which may itself be too wide."], "on_the_method": {"known_error": "On compounds with a large volume per atom in our tests, it missed measured formation enthalpies by 0.06 eV per atom and volumes by 1.7% on average. Its competing phases and elements may have used any of our builds. Put on one zero, their energies agreed within 0.13 meV per atom in nine of ten, but about one magnetic run in fifty ended in another state."}}, "run_times": {"relaxation_and_ground_state": ["The learned potential PET-MAD, first guess at the structure, which DFT may not use (12 atoms): 13 s on 4 vCPUs (AMD EPYC).", "Our DFT code, r²SCAN+rVV10 single point, 2 runs (12 atoms): 13 s (18 k-points) and 30 s (30 k-points, spin-polarised) on 4 vCPUs (Intel Xeon).", "Our DFT code, r²SCAN+rVV10 relaxation, 2 runs (12 atoms): 13 s (108 k-points, 2 steps) and 19 s (30 k-points, 10 steps) on 16 vCPUs (Intel Xeon).", "Our DFT code, r²SCAN+rVV10 single point with band energies, 4 runs (12 atoms, 30 k-points): from 4 s (bands at 27 k-points) to 27 s (bands at 73 k-points) on 16 vCPUs, summing to 49 s.", "Our DFT code, r²SCAN+rVV10+SOC single point with band energies (12 atoms, 18 k-points, bands at 13 k-points): 17 s on 16 vCPUs (Intel Xeon).", "Together these used 30 vCPU-minutes."]}}